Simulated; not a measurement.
{"formula": "Rb3(B12H12)Br", "space_group": "R-3m", "property": "spin–orbit splittings at the band edges", "method": {"name": "r²SCAN with spin–orbit coupling", "program": "dft", "known_error": "In our tests on 11 semiconductors with no atom heavier than tellurium, r²SCAN's split-off energies were typically 5% under the measured ones (in Carrier and Wei, arXiv:cond-mat/0403409), while its gaps are usually too narrow, and its spin splittings have had only one test against measurement (Sakano et al., arXiv:1205.3005)."}, "notes": ["The bands, and so the gap, were made self-consistent with spin–orbit coupling, with no atom moved.", "The crystal has an inversion, which with time reversal keeps every level twofold, so no band's spins are split.", "Coordinates of k are in the reciprocal axes of the conventional cell.", "The remaining notes are on the crystal's structure and ground state.", "The gap in r²SCAN is typically 20 to 30% too narrow, by our tests."], "structure": {"cell": {"a": 10.175, "c": 11.386}, "sites": [["Rb", "9d", 0.5, 0, 0.5], ["B", "18h", 0.058, 0.942, 0.3822], ["B", "18h", 0.0941, 0.9059, 0.528], ["H", "18h", 0.0991, 0.9009, 0.2988], ["H", "18h", 0.1608, 0.8392, 0.5493], ["Br", "3a", 0, 0, 0]], "relaxed_in": "r²SCAN", "starting_structure": "a calculated one from the Materials Project"}, "values": {"r²SCAN_gap_without_the_coupling_eV": 5.44, "r²SCAN_gap_with_the_coupling_eV": 5.33, "valence_top_at": "zone-boundary point k = (0.5, 0, 0.5)", "conduction_bottom_at": "Γ", "valence_spin_splitting_meV": 0, "valence_spin_splitting_coefficient_α_eV_Å": 0, "conduction_spin_splitting_meV": 0, "conduction_spin_splitting_coefficient_α_eV_Å": 0}, "ground_state": {"method": "r²SCAN", "program": "dft", "energy_above_hull_meV_per_atom": 0, "magnetic_order": "none"}, "notes_on_the_results": {"notes": ["Without the coupling, the valence edge at the zone-boundary point k = (0.5, 0, 0.5) has three levels within 311 meV. With it, the second pair of levels there lies 153 meV lower than the first, and the third 524 meV lower. The closest fit to one threefold level has a split-off energy of 363 meV. That doesn't count as a value, since levels so far apart may be unrelated, and fit by chance.", "Without the coupling, the conduction edge isn't a threefold level that lies clear of the other bands, so it gets no split-off energy."]}, "run_times": {"this_property": ["r²SCAN+SOC single point with band energies (28 atoms, 32 k-points, with a search for the band edges over many further k-points): 10 s on 16 vCPUs (AMD EPYC)."]}}